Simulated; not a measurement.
{"formula": "Y4RhAl", "space_group": "F-43m", "property": "surface energy and work function", "of": {"face": "(1 1 1)", "terminations": ["3 Y, with RhAl3 at 1.80 Å beneath it as cut", "4 Y, with 3 Rh at 1.58 Å beneath it as cut"]}, "method": {"name": "r²SCAN on a slab", "program": "dft", "known_error": "In our r²SCAN tests, work functions were 0.2 eV too low on average and up to 0.7 (37 faces of 16 crystals), and five elements' mean surface energies within 21% of measurement; compounds' are untested."}, "notes": ["The surface stress is rough: in our test on one face of a metal, it went from 0.8 to 1.9 N/m with the mesh and the thickness.", "The cut breaks 26.5 Y–Y (3.56 to 3.68 Å), 7.6 Y–Al (3.31 to 3.34 Å) and 3.8 Y–Rh (2.80 Å) bonds per nm², for the two new faces together.", "The slab's two sides differ, so its energy and stress are their means, and any pair of numbers is in the order of the terminations.", "The slab is bare and stoichiometric. A learned potential (PET-OMat) chose its cut and starting positions, from which r²SCAN relaxed it, with its middle held. A reconstruction may have been missed, and no other thickness was tried."], "structure": {"cell": {"a": 13.52}, "sites": [["Y", "16e", 0.1015, 0.1015, 0.1015], ["Y", "24f", 0.3126, 0, 0], ["Y", "24g", 0.5574, 0.25, 0.25], ["Rh", "16e", 0.8921, 0.8921, 0.8921], ["Al", "16e", 0.3275, 0.3275, 0.3275]], "relaxed_in": "r²SCAN", "starting_structure": "a calculated one from the Materials Cloud three-dimensional crystals database, as copied in the data set Massive Atomic Diversity", "slab": {"atoms": 48, "thickness_A": 15.6, "surface_cell": {"a": 9.56, "b": 9.56, "gamma": 120.0}}}, "values": {"mean_surface_energy_J_per_m2": 1.3, "work_function_eV": [2.84, 3.07], "mean_tensile_surface_stress_averaged_over_directions_N_per_m": 1.3, "outer_atoms_move_out_from_slab_middle_A": [{"Y": -0.11}, {"Y": {"least": -0.39, "greatest": -0.11}}]}, "ground_state": {"method": "r²SCAN", "program": "dft", "energy_above_hull_meV_per_atom": 0, "magnetic_order": "none"}, "notes_on_the_results": {"notes": ["Another cut of this face gives 1.18 J/m², as the mean of its two sides."]}, "run_times": {"this_property": ["The learned potential PET-OMat, first guess at the structure, which DFT may not use (24 atoms): 11 s on 4 vCPUs (Intel Xeon).", "The learned potential PET-OMat, screening and relaxations of candidate slabs, 4 runs: from 70 s (at most 112 atoms, 1 face) to 3.5 min (at most 112 atoms, 8 faces) on 16 vCPUs (AMD EPYC), summing to 8.1 min.", "r²SCAN relaxation in a fixed cell, 6 runs (cell with vacuum): from 37 s (48 atoms, 16 k-points, 5 steps) to 3.6 min (72 atoms, 12 k-points, 7 steps) on 16 vCPUs (AMD EPYC), summing to 11 min.", "r²SCAN single point, 9 runs: from 48 s (48 atoms, 36 k-points, cell with vacuum) to 3.4 min (72 atoms, 24 k-points, cell with vacuum) on 16 vCPUs (AMD EPYC), summing to 14 min.", "Together these used 9.0 vCPU-hours.", "These runs were for 6 cuts of its faces together."]}}